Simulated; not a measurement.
{"material": "anatase TiO₂ with 1 Be for Ti and 2 Ta for Ti in 16 formula units, in the lowest arrangement found, stress-free", "wanted": "its permittivity, soft modes and gap, as a capacitor's dielectric", "series": ["anatase TiO₂ with 1 Be for Ti in 16 formula units, made neutral, in the lowest arrangement found, stress-free: what makes it neutral changes", "anatase TiO₂ with 1 M for Ti and 2 Ta for Ti in 16 formula units, in the lowest arrangement found, stress-free: M changes", "anatase TiO₂ with 1 Be for Ti and 2 M for Ti in 16 formula units, in the lowest arrangement found, stress-free: M changes", "anatase TiO₂ with n times 1 Be for Ti and 2 Ta for Ti, in the lowest arrangement found, stress-free: the share changes"], "method": "Plane-wave PAW DFT in VASP 6.6.1 (a patched build, r10), at 0 K and without spin, in a neutral periodic cell, Ti₁₃BeTa₂O₃₂. It has a cutoff of 600 eV, mostly the GW potentials, a correction for Pulay stress, and 4 k-points, moved a quarter of a step off Γ. The learned potential PET-MAD relaxed all 23 distinct arrangements of the added and missing atoms. It then searched for distortions from 197 shaken starts, and PBEsol relaxed its lowest 6 minima and went on from the lowest. The arrangements had two searches, of which the second and longer favoured symmetric ones, and replaced the first only if PBEsol put it 3 meV per formula unit lower. Each functional relaxed the atoms and the lattice itself, and went on downhill wherever a vibration at Γ was unstable, alone or with a strain, whose stiffness was taken from the learned potential. So only distortions with this cell's period were tried. Force constants are by central differences: along all 141 directions in PBEsol, and along the soft and polar ones (30 in r²SCAN+rVV10 and 32 in the LDA) in the others, with PBEsol's between the rest. Optical permittivities and Born charges are by perturbation theory, which VASP doesn't have for meta-GGAs. So each permittivity that is labelled r²SCAN+rVV10 has that functional's structure and forces, but PBEsol's optical part and Born charges on that structure. For fields of 1 MV/cm, the atoms are relaxed at fixed strain under the field's forces on their zero-field Born charges, with the symmetry that the field leaves. Gaps are on a finer mesh through Γ. A hybrid's is for the r²SCAN+rVV10 structure, as PBEsol's gap there plus the hybrid's change from it on a coarse mesh. The dielectric-dependent hybrid is PBE0 with its share of exact exchange set to 1 over PBEsol's mean optical permittivity there.", "definitions": "Permittivities are relative and at fixed strain, for one domain with classical ions at 0 K, and have no part from moving walls, hopping defects or carriers. a, b and c are the conventional axes of the ideal anatase structure, as this cell deforms them. Where it shears them, values along a, b and c are along the three perpendicular directions that lie nearest to them. A mean is a third of the trace. A numerical range is for every force constant being 0.1 eV/Å² stiffer or softer, and a permittivity is given as over a value where a direction that carries a dipole is too flat to resolve. The permittivity between two fields is the change in electric displacement over the change in field, each applied to the relaxed cell. An axis's soft mode is the lowest transverse vibration that gives at least a tenth of the ions' permittivity along it, or else the one that gives most. Where several give about a tenth, a slight change in the forces can change which that is. A negative frequency is an imaginary one. A polar distortion is one that allows a polarisation which the ions on their ideal sites wouldn't, and may be only a dopant's off-centring. Shifts are from the nearest ideal sites, less the anions' mean shift. Their polarisation has no part from the electrons, and includes that of the atoms that move around a dopant or vacancy, which isn't ferroelectricity. Space groups hold within 0.012 Å, and coordinations are Hoppe's effective ones. A cell's framework is the bonds of the cations on Ti's sites, up to 1.3 times each one's mean length. The cell counts as its phase while it keeps most of the ideal framework's bonds, gains few others, and keeps roughly its shape, so it may be tilted, distorted, or rebuilt around a dopant.", "known_errors": ["Against measurements, where the first method is judged by marks that were set beforehand. In these checks alone, a cell with any polar distortion counts as having a 1/ε of 0, since none of the measured crystals is ferroelectric.", "1/ε of rutile, anatase, SnO₂ and GeO₂ at room temperature, in r²SCAN+rVV10, PBEsol and the LDA: 7 values are off by a mean 27%, 31% and 21%, or with signs −23%, −31% and −19% (mark 20%). That misses.", "1/ε of rutile, titanates and BaZrO₃ under 50 K, in r²SCAN+rVV10, PBEsol and the LDA: 6 values are off by a mean 32%, 49% and 31%, or with signs −27%, −49% and −2.7% (mark 20%). That misses.", "1/ε between undoped oxides or their axes, in r²SCAN+rVV10, PBEsol and the LDA: 20 changes are off by 23%, 24% and 26% of their mean size (mark 50%); the sign is right in 20, 20 and 20 of 20 (mark 80%). That passes. Scored again afterwards, with each polar cell's own permittivity: 20 changes are off by 24%, 26% and 26% of their mean size; the sign is right in 20, 19 and 20 of 20.", "1/ε with doping or alloying, in rutile, perovskites and MgO, where Al in rutile has only a sign, in r²SCAN+rVV10, PBEsol and the LDA: 7 changes are off by 132%, 122% and 136% of their mean size (mark 50%); the sign is right in 8, 5 and 7 of 10 (mark 80%). That misses. Scored again afterwards, with each polar cell's own permittivity: 7 changes are off by 62%, 72% and 63% of their mean size; the sign is right in 8, 6 and 7 of 10.", "SrTiO₃'s permittivity between ±1 MV/cm at room temperature, from a fit that is probably extrapolated, and which of two directions in rutile a field lowers more, in r²SCAN+rVV10, PBEsol and the LDA: 1 value is off by 39%, 54% and 17%, or with signs 39%, 54% and 17% (mark 30%); the sign is right in 1, 1 and 1 of 1 (mark 100%). That misses.", "Undoped oxides' soft modes at room temperature, in r²SCAN+rVV10, PBEsol and the LDA: 11 values are off by a mean 17%, 27% and 15%, or with signs −14%, −27% and −9% (mark 15%). That misses.", "Undoped oxides' lattice constants at room temperature, in r²SCAN+rVV10, PBEsol and the LDA: 12 values are off by a mean 0.2%, 0.3% and 1.2%, or with signs −0.2%, −0.3% and −1.2% (mark 0.5%). That passes.", "Undoped oxides' optical permittivity, which for the first method is PBEsol's on its structure, in r²SCAN+rVV10, PBEsol and the LDA: 7 values are off by a mean 15%, 16% and 15%, or with signs 15%, 16% and 15% (mark 10%). That misses.", "Undoped oxides' gaps, mostly optical ones, in HSE06, the dielectric-dependent hybrid, r²SCAN+rVV10, PBEsol and the LDA: 18 values are off by a mean 8%, 6%, 29%, 42% and 40%, or with signs −2.6%, 3.0%, −29%, −42% and −40% (mark 10%); 11 changes are off by 38%, 20%, 38%, 48% and 43% of their mean size (mark 50%); the sign is right in 10, 11, 10, 9 and 10 of 11 (mark 80%). That passes.", "A ferroelectric cell's permittivity is that of one frozen domain. So a dopant or strain that makes it more polar can lower it here, and yet raise it at room temperature, by bringing the Curie point nearer. No such permittivity has a check against measurements.", "A finer k-mesh moved a soft mode's force constant by up to 0.1 eV/Å² in rutile, anatase and SrTiO₃, which is about 3% of a permittivity of 100, and 30% of one of 1,000. Equivalent axes can differ by as much. Four cases were repeated whole on finer meshes, which moved their gaps by under 1%.", "In the first 63 repeats in Quantum ESPRESSO, with other potentials, PBEsol's 1/ε differed by a median 3%. Soft crystals differed more: KTaO₃'s permittivity was about 330 here and 2,500 there, and BaO's 109 and 75.", "A doped cell is one arrangement, and not an average over them. So the arrangement, and the cell's shape, can decide the sign of a change, and of a trend with the share.", "The learned potential slightly favours polar forms. Of the first 135 cells that were searched again from another seed, two ended lower, by 1 and 4 meV per formula unit. "], "doubts": ["Some of these results are doubtful; see the notes after them."], "static_permittivity_along_a_b_c": {"r²SCAN+rVV10": [59.4, 51.3, 24.4], "PBEsol": [67.6, 56.6, 25.8], "LDA": [53.9, 47.7, 24.2]}, "mean_static_permittivity": {"r²SCAN+rVV10": 45.0, "PBEsol": 50.0, "LDA": 41.9}, "optical_permittivity_along_a_b_c": {"PBEsol on the r²SCAN+rVV10 structure": [6.38, 6.44, 5.89], "PBEsol": [6.37, 6.43, 5.88], "LDA": [6.42, 6.48, 5.91]}, "along a (the most polarisable axis in PBEsol)": {"static_permittivity's_numerical_range": {"r²SCAN+rVV10": [58.2, 60.7], "PBEsol": [65.9, 69.5], "LDA": [52.9, 55.1]}, "permittivity_between_fields_of_±1_MV_per_cm": {"r²SCAN+rVV10": 58.3, "PBEsol": 65.3, "LDA": 53.2}, "polarisation_gained_in_each_field_uC_per_cm2": {"r²SCAN+rVV10": [5.05, 5.09], "PBEsol": [5.68, 5.7], "LDA": [4.63, 4.62]}, "energy_stored_in_each_field_J_per_cm3": {"r²SCAN+rVV10": [2.5, 2.51], "PBEsol": [2.79, 2.79], "LDA": [2.3, 2.3]}}, "soft_mode_along_a_b_c_per_cm": {"r²SCAN+rVV10": [259, 256, 319], "PBEsol": [239, 239, 309], "LDA": [245, 253, 340]}, "its_share_of_the_ions'_permittivity": {"r²SCAN+rVV10": [0.12, 0.23, 0.18], "PBEsol": [0.09, 0.11, 0.17], "LDA": [0.09, 0.17, 0.2]}, "the_cell's_lowest_and_highest_optical_vibration_per_cm": {"PBEsol": [58, 963]}, "gap_eV": {"r²SCAN+rVV10": 2.56, "PBEsol": 2.16, "LDA": 2.14, "HSE06": 3.71, "dielectric-dependent hybrid": 3.61}, "dielectric-dependent_hybrid's_share_of_exact_exchange": 0.16, "space_group": {"r²SCAN+rVV10": "P1, with a polar distortion", "PBEsol": "P1, with a polar distortion", "LDA": "P1, with a polar distortion"}, "a_b_c_A": {"r²SCAN+rVV10": [3.797, 3.797, 9.518], "PBEsol": [3.794, 3.793, 9.55], "LDA": [3.764, 3.765, 9.455]}, "angles_deg": {"r²SCAN+rVV10": [90.2, 90.1, 89.9], "PBEsol": [90.2, 90.1, 89.9], "LDA": [90.2, 90.1, 89.9]}, "volume_per_formula_unit_A3": {"r²SCAN+rVV10": 34.31, "PBEsol": 34.36, "LDA": 33.5}, "mean_polar_shift_of_Ti_along_a_b_c_A": {"r²SCAN+rVV10": [0.001, 0.013, 0.01], "PBEsol": [0.001, 0.012, 0.009], "LDA": [0.002, 0.012, 0.009]}, "polarisation_of_the_ions'_shifts_by_formal_charges_uC_per_cm2": {"r²SCAN+rVV10": 6.2, "PBEsol": 6.0, "LDA": 5.8}, "what_explains_them_in_r²SCAN+rVV10": {"by_element": {"Ta": {"mean_bond_A": 1.96, "shortest_bond_A": 1.861, "coordination": 5.7, "largest_shift_A": 0.17, "mean_PBEsol_born_charge_along_a_b_c_e": [7.25, 7.79, 6.48]}, "Ti": {"mean_bond_A": 1.946, "shortest_bond_A": 1.848, "coordination": 5.9, "largest_shift_A": 0.07, "mean_PBEsol_born_charge_along_a_b_c_e": [6.33, 6.37, 5.59]}, "Be": {"mean_bond_A": 1.56, "shortest_bond_A": 1.537, "coordination": 3.0, "largest_shift_A": 0.88, "mean_PBEsol_born_charge_along_a_b_c_e": [2.57, 2.13, 2.29]}, "O": {"largest_shift_A": 0.25, "mean_PBEsol_born_charge_along_a_b_c_e": [-3.1, -3.14, -2.75]}}, "framework's_bonds": {"ideal": 96, "lost": 3, "new": 0}, "valence_edge": {"over_the_mean_potential_at_the_oxygen_cores_eV": 122.32, "elements'_shares": {"O": 0.97}}, "conduction_edge": {"over_the_mean_potential_at_the_oxygen_cores_eV": 124.89, "elements'_shares": {"Ti": 0.92, "Ta": 0.05}}}, "changes": {"from": "anatase TiO₂, stress-free", "1000 over the mean static permittivity": {"r²SCAN+rVV10": 1.2, "PBEsol": 0.7, "LDA": 1.4, "methods_agree_on_the_sign": "yes"}, "the permittivity between fields of ±1 MV/cm along the most polarisable axis": {"r²SCAN+rVV10": 1.0, "PBEsol": 2.7, "LDA": 0.1, "methods_agree_on_the_sign": "too close to tell"}, "the gap, in eV": {"r²SCAN+rVV10": 0.01, "PBEsol": 0.02, "LDA": 0.03, "HSE06": 0.02, "dielectric-dependent hybrid": 0.11, "methods_agree_on_the_sign": "too close to tell"}}, "r²SCAN+rVV10_structure": {"cell_A": [[7.594, 0.004, -0.008], [0.004, 7.594, -0.012], [-0.01, -0.015, 9.518]], "fractional_positions": {"Ta": "0.9923 0.0021 0.9865; 0.7524 0.2412 0.5150", "Ti": "0.2549 0.2516 0.4989; 0.0014 0.2541 0.2503; 0.2542 0.0004 0.7425; 0.0005 0.5051 0.9984; 0.2548 0.7481 0.4979; 0.0007 0.7529 0.2548; 0.2508 0.5013 0.7491; 0.4933 0.0055 0.0015; 0.5059 0.2549 0.2465; 0.4989 0.5070 0.0000; 0.7521 0.7538 0.5043; 0.5039 0.7529 0.2507; 0.7496 0.5039 0.7523", "Be": "0.6877 0.9201 0.7909", "O": "0.9955 0.0031 0.2068; 0.2562 0.2526 0.7049; 0.0038 0.2485 0.4586; 0.2525 0.0142 0.9646; 0.2589 0.0009 0.5388; 0.9845 0.2520 0.0393; 0.2523 0.2489 0.2905; 0.0153 0.0000 0.7873; 0.0082 0.5020 0.2065; 0.2513 0.7484 0.7053; 0.0029 0.7524 0.4569; 0.2500 0.4901 0.9582; 0.2480 0.4999 0.5391; 0.0126 0.7518 0.0401; 0.2521 0.7571 0.2917; 0.0015 0.5044 0.7929; 0.5079 0.0033 0.2098; 0.7464 0.2610 0.7135; 0.5024 0.2588 0.4587; 0.7443 0.9712 0.9487; 0.7466 0.9964 0.5187; 0.5136 0.2521 0.0414; 0.7528 0.2624 0.2916; 0.4958 0.9889 0.7954; 0.4962 0.5024 0.2075; 0.7429 0.7552 0.7079; 0.5021 0.7428 0.4572; 0.7507 0.5150 0.9607; 0.7600 0.5058 0.5431; 0.4881 0.7517 0.0429; 0.7522 0.7453 0.2879; 0.4987 0.5064 0.7935"}}, "notes_on_the_results": {"doubts": ["In r²SCAN+rVV10, PBEsol and the LDA the cell is polar, so its permittivity may be a frozen ferroelectric's, and far from that at room temperature."]}, "run_times": ["a search with the learned potential PET-MAD (48 atoms): 354 s on 16 vCPUs (AMD EPYC).", "a search with the learned potential PET-MAD (48 atoms): 299 s on 32 vCPUs (AMD EPYC).", "PBEsol relaxation in VASP, 7 runs (48 atoms): 240 to 539 s each on 32 vCPUs (AMD EPYC, Intel Xeon).", "PBEsol forces on displaced atoms in VASP, 11 runs (48 atoms): 1,321 to 3,022 s each on 32 vCPUs (AMD EPYC, Intel Xeon).", "r²SCAN+rVV10 relaxation in VASP (48 atoms): 1,850 s on 32 vCPUs (AMD EPYC).", "PBEsol permittivity and Born charges by perturbation theory in VASP, 2 runs (48 atoms): 2,627 to 3,619 s each on 32 vCPUs (AMD EPYC).", "r²SCAN+rVV10 forces on displaced atoms in VASP, 10 runs (48 atoms): 680 to 2,023 s each on 32 vCPUs (AMD EPYC, Intel Xeon).", "r²SCAN+rVV10 relaxation under constant forces in VASP, 3 runs (48 atoms): 449 to 1,243 s each on 32 vCPUs (AMD EPYC, Intel Xeon).", "r²SCAN+rVV10 levels on a fine mesh in VASP (48 atoms): 1,531 s on 32 vCPUs (AMD EPYC).", "PBEsol relaxation under constant forces in VASP, 2 runs (48 atoms): 210 to 363 s each on 32 vCPUs (AMD EPYC, Intel Xeon).", "PBEsol levels on a fine mesh in VASP, 2 runs (48 atoms): 1,136 to 1,253 s each on 32 vCPUs (AMD EPYC).", "LDA relaxation in VASP (48 atoms): 430 s on 32 vCPUs (AMD EPYC).", "LDA forces on displaced atoms in VASP, 6 runs (48 atoms): 257 to 1,659 s each on 32 vCPUs (AMD EPYC, Intel Xeon).", "LDA permittivity and Born charges by perturbation theory in VASP (48 atoms): 1,095 s on 32 vCPUs (AMD EPYC).", "LDA relaxation under constant forces in VASP, 2 runs (48 atoms): 327 to 355 s each on 32 vCPUs (AMD EPYC, Intel Xeon).", "LDA levels on a fine mesh in VASP (48 atoms): 1,064 s on 32 vCPUs (AMD EPYC).", "HSE06 single point in VASP (48 atoms): 4,724 s on 32 vCPUs (AMD EPYC).", "dielectric-dependent hybrid single point in VASP (48 atoms): 2,018 s on 32 vCPUs (AMD EPYC)."]}